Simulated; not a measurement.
{"material": "amorphous P₂Si₂O₉ on 4H-SiC", "family": "amorphous insulators on GaN and silicon carbide", "design": {"channel": "4H-SiC", "host": "P", "guest": "Si", "share": 0.5, "nitrogen": 0}, "what": "one cell of amorphous P₂Si₂O₉", "formula": "O81P18Si18", "method": "Quenched from the melt with the learned potential PET-MAD, which also gave the vibrations, and relaxed with its cell in r²SCAN (our DFT code). The gap with vibrations is from one snapshot, so its difference from the gap at rest is noisy. A gap is at Γ. It passes over one filled level for every 20 anions, and up to as many empty ones that are spread over fewer than ten atoms. The optical permittivity is from r²SCAN in VASP.", "check_against_measurements": {"summary": "Barriers for holes were compared with 18 photoemission values from three groups, mostly of simple oxides on GaN. A change of insulator within one group's values was 0.63 eV off, against 1.03 eV for predicting no change, but among the metal oxides alone it was hardly better than predicting no change. Barriers for electrons failed the same check (1.6 eV off, no better than no change), and oxynitrides, the interface's own dipole and the other properties are unchecked.", "properties": {"barrier for holes": {"bar": "missed, with an error in a change of 0.63 eV, where 0.5 was allowed and predicting no change gives 1.03", "least_change_taken_as_resolved": "0.65 eV"}}, "failed": {"barrier for electrons": "an error in a change of 1.63 eV, against a bar of 0.50 and 1.60 for predicting no change"}}, "known_limit": "Against 12 measured cases on GaN and SiC, ten of this method's conduction edges were within about 0.8 eV, as often high as low. MgO's was about 3 eV too low, and that of an oxide of Al and Ti 1.5 eV too high. So a change in the barrier for electrons between insulators was no better than predicting none.", "caveats": ["By our own rule, a cell is partly crystallised if its cations' strongest Bragg peak is over half a perfect crystal's. Glassy ones have 0.15 to 0.4 of it, and some lie between.", "The hybrid's gaps of these glasses can miss those of real films by about 2 eV either way. Silica's is 9.9 eV against a measured 8.9 (Afanas'ev and Stesmans, 2000), and MgO's barriers on GaN are 2.3 eV for holes and 0.1 for electrons, against a measured 1.2 and 2.8 (Supardan and colleagues, 2019)."], "quench_ps": 13.8, "partly_crystallised": false, "density_g_cm3": 1.999, "optical_permittivity_zz": 2.011, "gap_ev": {"r2scan": 5.475, "hse06": 6.594, "dielectric_dependent_pbe0": 9.942, "dielectric_dependent_pbe0_with_vibrations": 9.444}, "cations": {"P": {"anions_around": 4.0, "median_bond_angstrom": 1.57}, "Si": {"anions_around": 4.0, "median_bond_angstrom": 1.617}}, "largest_force_left_ev_angstrom": 0.073, "structure_from_learned_potential": {"lattice_angstrom": [[12.641, 0.0, 0.0], [0.0, 12.641, 0.0], [0.0, 0.0, 12.641]], "sites_fractional": [["O", 0.819, 0.8521, 0.8366], ["P", 0.4013, 0.2531, 0.3093], ["O", 0.0886, 0.3126, 0.2283], ["O", 0.0522, 0.0674, 0.7366], ["Si", 0.0814, 0.0085, 0.8475], ["O", 0.802, 0.2789, 0.3869], ["O", 0.958, 0.4972, 0.6525], ["O", 0.3592, 0.1875, 0.3939], ["Si", 0.3555, 0.9685, 0.0412], ["O", 0.1615, 0.9897, 0.4371], ["O", 0.3055, 0.2852, 0.2289], ["P", 0.9532, 0.9166, 0.2695], ["O", 0.1276, 0.6744, 0.6568], ["Si", 0.0158, 0.3933, 0.6034], ["O", 0.1621, 0.7822, 0.4815], ["O", 0.8005, 0.6401, 0.3143], ["P", 0.0213, 0.3255, 0.8356], ["Si", 0.6176, 0.1034, 0.1912], ["O", 0.5038, 0.1143, 0.2352], ["O", 0.4826, 0.7952, 0.279], ["O", 0.1129, 0.3761, 0.9054], ["O", 0.3105, 0.8767, 0.9645], ["O", 0.6195, 0.8894, 0.8394], ["O", 0.0494, 0.8539, 0.2575], ["O", 0.1186, 0.4114, 0.5261], ["Si", 0.9444, 0.5252, 0.7776], ["O", 0.6767, 0.6531, 0.6898], ["O", 0.2885, 0.9074, 0.5864], ["Si", 0.1639, 0.1172, 0.0559], ["O", 0.0774, 0.9191, 0.6104], ["O", 0.5107, 0.4231, 0.9168], ["Si", 0.2043, 0.366, 0.2288], ["O", 0.6106, 0.3306, 0.7762], ["O", 0.5757, 0.1563, 0.8661], ["O", 0.7378, 0.6308, 0.5032], ["O", 0.5605, 0.6077, 0.3073], ["O", 0.889, 0.9807, 0.6543], ["P", 0.7972, 0.2536, 0.2596], ["Si", 0.3579, 0.8146, 0.6418], ["O", 0.201, 0.4245, 0.1118], ["O", 0.4264, 0.2691, 0.8082], ["O", 0.7284, 0.8746, 0.0087], ["Si", 0.0545, 0.0585, 0.4252], ["Si", 0.0952, 0.6938, 0.7789], ["O", 0.1932, 0.5786, 0.4705], ["P", 0.4562, 0.792, 0.1553], ["P", 0.6797, 0.8651, 0.1195], ["O", 0.7737, 0.3452, 0.195], ["O", 0.8485, 0.7435, 0.6349], ["O", 0.9339, 0.7639, 0.9775], ["O", 0.1189, 0.0766, 0.9451], ["O", 0.665, 0.5079, 0.8424], ["P", 0.554, 0.7152, 0.3445], ["O", 0.8579, 0.8298, 0.3397], ["O", 0.264, 0.0431, 0.0866], ["Si", 0.1751, 0.901, 0.5263], ["P", 0.7759, 0.7589, 0.2954], ["O", 0.0758, 0.1621, 0.3575], ["O", 0.6656, 0.7811, 0.3446], ["O", 0.9853, 0.2225, 0.8708], ["O", 0.034, 0.4956, 0.3625], ["P", 0.998, 0.0124, 0.6378], ["P", 0.838, 0.5946, 0.4318], ["O", 0.5584, 0.9386, 0.4672], ["P", 0.814, 0.3626, 0.478], ["Si", 0.2582, 0.8406, 0.8544], ["O", 0.9992, 0.782, 0.7856], ["O", 0.8221, 0.4741, 0.4122], ["O", 0.4998, 0.4965, 0.7267], ["O", 0.7551, 0.7793, 0.1741], ["O", 0.8856, 0.9597, 0.1854], ["O", 0.6952, 0.71, 0.8944], ["O", 0.0484, 0.5835, 0.8207], ["O", 0.9079, 0.2012, 0.2403], ["Si", 0.2015, 0.3578, 0.0006], ["P", 0.1326, 0.4816, 0.4202], ["O", 0.4885, 0.3273, 0.2974], ["O", 0.9585, 0.9932, 0.3699], ["O", 0.1901, 0.7313, 0.8558], ["O", 0.3107, 0.3863, 0.9418], ["O", 0.4044, 0.6988, 0.1151], ["Si", 0.1978, 0.6804, 0.5494], ["O", 0.2031, 0.2357, 0.0333], ["P", 0.5378, 0.2244, 0.7681], ["P", 0.7438, 0.7117, 0.6027], ["O", 0.9289, 0.3392, 0.5225], ["P", 0.9369, 0.8283, 0.8823], ["O", 0.6256, 0.1264, 0.0638], ["P", 0.558, 0.842, 0.5277], ["O", 0.9792, 0.943, 0.8918], ["O", 0.6716, 0.8073, 0.5682], ["O", 0.8433, 0.5955, 0.8037], ["O", 0.0174, 0.094, 0.5449], ["Si", 0.0362, 0.1984, 0.2419], ["O", 0.4498, 0.0349, 0.9866], ["O", 0.3496, 0.8235, 0.7679], ["Si", 0.7198, 0.6169, 0.8066], ["O", 0.178, 0.9316, 0.8158], ["O", 0.7192, 0.157, 0.2535], ["O", 0.5204, 0.737, 0.4608], ["O", 0.9333, 0.4135, 0.8413], ["O", 0.4541, 0.2426, 0.0107], ["O", 0.407, 0.9023, 0.1418], ["O", 0.2187, 0.4322, 0.343], ["P", 0.5642, 0.4445, 0.8062], ["O", 0.5411, 0.1733, 0.6664], ["O", 0.0784, 0.1192, 0.1505], ["P", 0.7074, 0.8339, 0.8868], ["O", 0.0564, 0.33, 0.7118], ["O", 0.7328, 0.3676, 0.5587], ["O", 0.9361, 0.6398, 0.4679], ["Si", 0.421, 0.3301, 0.924], ["O", 0.4851, 0.829, 0.6241], ["O", 0.5747, 0.8023, 0.1028], ["Si", 0.5261, 0.1383, 0.9851], ["O", 0.3183, 0.703, 0.5913], ["O", 0.6628, 0.9644, 0.1815]]}, "structure_after_r2scan": {"lattice_angstrom": [[12.247, 0.164, -0.314], [0.164, 13.281, -0.565], [-0.314, -0.565, 12.083]], "sites_fractional": [["O", 0.8313, 0.8744, 0.83], ["P", 0.4615, 0.2034, 0.3402], ["O", 0.1452, 0.2224, 0.3054], ["O", 0.0443, 0.0698, 0.6909], ["Si", 0.0939, 0.0268, 0.8063], ["O", 0.8487, 0.2736, 0.4099], ["O", 0.9683, 0.5088, 0.6992], ["O", 0.4138, 0.1181, 0.3879], ["Si", 0.3826, 0.0042, 0.0202], ["O", 0.0968, 0.9278, 0.3859], ["O", 0.358, 0.2606, 0.2719], ["P", 0.8861, 0.8255, 0.2532], ["O", 0.1387, 0.6694, 0.6643], ["Si", 0.0306, 0.4036, 0.6607], ["O", 0.1156, 0.7459, 0.47], ["O", 0.7986, 0.5721, 0.3206], ["P", 0.0277, 0.3646, 0.9], ["Si", 0.6489, 0.1343, 0.1856], ["O", 0.5294, 0.1505, 0.2275], ["O", 0.4694, 0.7812, 0.2191], ["O", 0.1265, 0.4021, 0.9791], ["O", 0.3537, 0.9235, 0.9182], ["O", 0.6262, 0.9012, 0.7909], ["O", 0.9886, 0.777, 0.2249], ["O", 0.1375, 0.4165, 0.5893], ["Si", 0.9641, 0.5582, 0.827], ["O", 0.6845, 0.6346, 0.7038], ["O", 0.2406, 0.8955, 0.547], ["Si", 0.1812, 0.1372, 0.0254], ["O", 0.0255, 0.9042, 0.58], ["O", 0.5198, 0.475, 0.9783], ["Si", 0.2391, 0.3063, 0.2974], ["O", 0.593, 0.3869, 0.8071], ["O", 0.5648, 0.2111, 0.8619], ["O", 0.7246, 0.6116, 0.5041], ["O", 0.4382, 0.5897, 0.2215], ["O", 0.8527, 0.0003, 0.6467], ["P", 0.8229, 0.2759, 0.2786], ["Si", 0.3406, 0.8236, 0.5865], ["O", 0.1952, 0.373, 0.1951], ["O", 0.4103, 0.3367, 0.8578], ["O", 0.7126, 0.9298, 0.9859], ["Si", 0.9897, 0.9988, 0.3725], ["Si", 0.1147, 0.7131, 0.789], ["O", 0.1881, 0.554, 0.4795], ["P", 0.4904, 0.8209, 0.1031], ["P", 0.7082, 0.9123, 0.1096], ["O", 0.7684, 0.3656, 0.2413], ["O", 0.7969, 0.7685, 0.6253], ["O", 0.9679, 0.8309, 0.987], ["O", 0.1416, 0.1105, 0.897], ["O", 0.6688, 0.5507, 0.8883], ["P", 0.5008, 0.6747, 0.2686], ["O", 0.797, 0.7572, 0.2988], ["O", 0.271, 0.0538, 0.0665], ["Si", 0.121, 0.8667, 0.4939], ["P", 0.754, 0.6512, 0.2398], ["O", 0.0011, 0.0745, 0.2806], ["O", 0.6289, 0.6621, 0.2626], ["O", 0.9756, 0.2746, 0.929], ["O", 0.0401, 0.4311, 0.3984], ["P", 0.9608, 0.008, 0.6064], ["P", 0.8345, 0.5683, 0.449], ["O", 0.6226, 0.8521, 0.4149], ["P", 0.8307, 0.3487, 0.5166], ["Si", 0.2832, 0.8686, 0.8174], ["O", 0.0106, 0.795, 0.782], ["O", 0.8297, 0.4545, 0.4633], ["O", 0.4783, 0.5526, 0.7918], ["O", 0.779, 0.6312, 0.1244], ["O", 0.8188, 0.8674, 0.1459], ["O", 0.7009, 0.7529, 0.8962], ["O", 0.0732, 0.6227, 0.8562], ["O", 0.9366, 0.25, 0.2288], ["Si", 0.2207, 0.361, 0.0657], ["P", 0.1428, 0.4444, 0.464], ["O", 0.5353, 0.2813, 0.3907], ["O", 0.8859, 0.9223, 0.336], ["O", 0.2198, 0.7697, 0.8487], ["O", 0.3263, 0.4246, 0.0437], ["O", 0.4645, 0.754, 0.0051], ["Si", 0.185, 0.6663, 0.5414], ["O", 0.2426, 0.2429, 0.0283], ["P", 0.5097, 0.2927, 0.7863], ["P", 0.7104, 0.6963, 0.6047], ["O", 0.945, 0.3363, 0.5804], ["P", 0.9556, 0.8641, 0.8759], ["O", 0.6521, 0.1596, 0.0575], ["P", 0.5455, 0.7978, 0.4724], ["O", 0.9955, 0.9724, 0.8632], ["O", 0.5913, 0.7378, 0.5733], ["O", 0.8567, 0.6276, 0.8434], ["O", 0.966, 0.0593, 0.493], ["Si", 0.044, 0.1744, 0.2311], ["O", 0.4624, 0.0889, 0.986], ["O", 0.3638, 0.8411, 0.718], ["Si", 0.7272, 0.6405, 0.8342], ["O", 0.1885, 0.9454, 0.775], ["O", 0.7573, 0.1749, 0.2563], ["O", 0.4873, 0.7062, 0.3954], ["O", 0.955, 0.4643, 0.9033], ["O", 0.4889, 0.2895, 0.0485], ["O", 0.4468, 0.9323, 0.1122], ["O", 0.2404, 0.3797, 0.4153], ["P", 0.556, 0.4972, 0.8594], ["O", 0.4832, 0.2573, 0.6726], ["O", 0.0804, 0.1435, 0.1063], ["P", 0.7117, 0.8635, 0.8635], ["O", 0.0712, 0.3548, 0.7762], ["O", 0.7381, 0.3367, 0.5827], ["O", 0.933, 0.6211, 0.4868], ["Si", 0.435, 0.3834, 0.9881], ["O", 0.447, 0.8553, 0.5231], ["O", 0.6229, 0.8323, 0.1234], ["Si", 0.5402, 0.1864, 0.9882], ["O", 0.3098, 0.7069, 0.5521], ["O", 0.6808, 0.0087, 0.1774]]}, "run_times": ["r²SCAN and HSE06 on the channel's crystal in our DFT code (8 atoms): 8 s on 16 vCPUs (Intel Xeon).", "melt, quench and vibrations of the glass with PET-MAD, 6 runs (117 atoms): 1,514 to 3,008 s each on 4 vCPUs (AMD EPYC, Intel Xeon).", "r²SCAN relaxation of the glass in our DFT code, 6 runs (117 atoms): 183 to 1,057 s each on 16 vCPUs (AMD EPYC).", "levels of the glass in our DFT code, once with HSE06 and twice with dielectric-dependent PBE0, 6 runs (117 atoms): 254 to 480 s each on 16 vCPUs (AMD EPYC).", "melt and quench of the insulator on the channel with PET-MAD, 10 runs (284 atoms): 768 to 2,045 s each on 16 vCPUs (AMD EPYC, Intel Xeon).", "r²SCAN relaxation of the stack in our DFT code, 10 runs (380 atoms): 212 to 652 s each on 16 vCPUs (AMD EPYC, Intel Xeon)."]}